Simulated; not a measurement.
{"formula": "RaGa2Sb2O7", "space_group": "R32", "property": "refractive index and optical absorption", "method": {"name": "r²SCAN by independent particles, moved to HSE06's gap, without excitons, local fields, phonons or spin–orbit coupling", "program": "dft", "known_error": "In our tests on 54 crystals with direct gaps over 1.2 eV, it missed the refractive index measured below the gap by 3% on average, while Abbe numbers were about a quarter too high, and absorption near the edge was often only half the measured."}, "notes": ["If p, d or f levels of Sb form a band edge, spin–orbit coupling mixes them, which can shrink the spread between polarisations.", "Coordinates of k are in the reciprocal axes of the conventional cell.", "The remaining notes are on the crystal's structure and ground state.", "Nearly all the compounds of Ra from which the hull is built are copies of like elements' compounds, so a missing competing phase is likelier than usual.", "The gap in r²SCAN is typically 20 to 30% too narrow, by our tests."], "values": {"refractive_index_at_long_wavelengths": 1.83, "electronic_permittivity": 3.35, "refractive_index_at_589_nm": 1.87, "refractive_index_at_589_nm_by_polarisation": {"across c": 1.9, "along c": 1.82}, "birefringence_at_long_wavelengths": 0.07, "birefringence_at_589_nm": 0.085, "abbe_number": 26, "onset_of_direct_absorption_at_1_per_μm_eV": 4.7, "onset_above_band_gap_eV": 0.26, "onset_of_direct_absorption_at_10_per_μm_eV": 4.71, "direct_absorption_at_589_nm_per_μm": 0, "efficiency_of_an_ideal_solar_cell_0.5_μm_thick_by_direct_absorption_percent": 0.0}, "structure": {"cell": {"a": 5.567, "c": 25.042}, "sites": [["Ra", "3a", 0, 0, 0], ["Ga", "6c", 0, 0, 0.4286], ["Sb", "6c", 0, 0, 0.2223], ["O", "3b", 0, 0, 0.5], ["O", "18f", 0.0086, 0.4154, 0.9316]], "relaxed_in": "r²SCAN", "starting_structure": "a guess, made by putting other elements into another crystal's structure, with its cell estimated from like compounds, by learned potentials and a fit to DFT's volumes"}, "ground_state": {"method": "r²SCAN", "program": "dft", "energy_above_hull_meV_per_atom": 0, "magnetic_order": "none"}, "notes_on_the_results": {"notes": ["Every transition is moved up by 0.79 eV, which makes the least direct gap 4.70 eV, as in HSE06. The band gap in HSE06 is 4.43 eV, and without phonons nothing is absorbed between the two.", "The transition across r²SCAN's least direct gap, at a point near k = (0.34, 0.34, 0), is allowed: its Kane energy 2|p|²/m is 2.32 eV, as a mean over polarisations (3.5 across c and 0.04 along c). That is summed over the 2 transitions within about 0.03 eV of the lowest.", "Some polarisation reaches 1 per μm at 4.70 eV, and at 5.05 eV all of them do, a spread of 0.35 eV. By axis, it is first reached at 4.70 eV across c and 5.05 eV along c.", "Up to 12 eV, the mean ε₂, smoothed by 0.1 eV, has 6 peaks, of which the lowest in energy and the most prominent are 2.9 at 5.3 eV, 3.1 at 6.3 eV, 3.3 at 8.0 eV and 3.0 at 9.1 eV.", "The onsets share the error of HSE06's gap. In our tests on crystals other than halides to which it gave 4 to 6 eV, HSE06 missed 14 measured band gaps by 0.4 eV on average, nearly always too narrow, and 28 edges of absorption by as much, either way."]}, "run_times": {"this_property": ["HSE06 single point with band energies (12 atoms, 25 k-points, bands at 3 k-points): 20 s on 16 vCPUs (Intel Xeon).", "r²SCAN single point with independent-particle optics, 2 runs (12 atoms, 108 k-points): 45 s (1 k-point for the optics, 29 empty bands) and 19 min (50 empty bands, k·p interpolation between the k-points) on 4 vCPUs (Intel Xeon).", "Together these used 83 vCPU-minutes."]}}